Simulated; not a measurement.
{"formula": "C12H8N2NaO8P", "space_group": "P-1", "property": "electric field gradients and quadrupole couplings", "method": {"name": "r²SCAN+rVV10", "program": "dft", "known_error": "In our tests on 74 crystals, 83 quadrupole couplings of various elements lay typically 10% from the measured ones, and within 25% four times in five, though small ones can be far off."}, "notes": ["The gradients are for atoms at rest. Vzz is the tensor's principal value of largest size. A coupling is the size of eQVzz/h, for the isotope's tabulated quadrupole moment Q (Stone, IAEA, INDC(NDS)-0833, 2021). A site's number counts its element's sites in the structure's order.", "Our tests had no ²H, and no ¹⁴N in a molecule. Where water or a CH₃, NH₃ or NH₄ group turns, a measured coupling is an average, and can be far smaller.", "The remaining notes are on the crystal's structure and ground state.", "The gap in r²SCAN+rVV10 is typically 20 to 30% too narrow, by our tests."], "caution": "Some of these results are doubtful; see the notes after them.", "values": {"sites": {"Na": {"Vzz_1e21_V_per_m2": 1.34, "asymmetry": 0.99, "isotope": "23Na", "quadrupole_coupling_size_MHz": 3.37, "highest_NQR_line_MHz": 1.94}, "C1": {"Vzz_1e21_V_per_m2": 3.4, "asymmetry": 0.22}, "C2": {"Vzz_1e21_V_per_m2": -3.98, "asymmetry": 0.07}, "C3": {"Vzz_1e21_V_per_m2": 2.22, "asymmetry": 0.31}, "C4": {"Vzz_1e21_V_per_m2": -2.71, "asymmetry": 1.0}, "C5": {"Vzz_1e21_V_per_m2": 2.39, "asymmetry": 0.3}, "C6": {"Vzz_1e21_V_per_m2": 3.47, "asymmetry": 0.25}, "C7": {"Vzz_1e21_V_per_m2": 2.51, "asymmetry": 0.31}, "C8": {"Vzz_1e21_V_per_m2": -4.02, "asymmetry": 0.06}, "C9": {"Vzz_1e21_V_per_m2": 3.39, "asymmetry": 0.25}, "C10": {"Vzz_1e21_V_per_m2": 2.38, "asymmetry": 0.32}, "C11": {"Vzz_1e21_V_per_m2": 2.75, "asymmetry": 0.97}, "C12": {"Vzz_1e21_V_per_m2": 3.29, "asymmetry": 0.23}, "P": {"Vzz_1e21_V_per_m2": -8.78, "asymmetry": 0.26}, "O1": {"Vzz_1e21_V_per_m2": 15.5, "asymmetry": 0.32, "isotope": "17O", "quadrupole_coupling_size_MHz": 9.58, "highest_NQR_line_MHz": 2.82}, "O2": {"Vzz_1e21_V_per_m2": 7.74, "asymmetry": 0.27, "isotope": "17O", "quadrupole_coupling_size_MHz": 4.79, "highest_NQR_line_MHz": 1.42}, "O3": {"Vzz_1e21_V_per_m2": -21.4, "asymmetry": 0.77, "isotope": "17O", "quadrupole_coupling_size_MHz": 13.2, "highest_NQR_line_MHz": 3.64}, "O4": {"Vzz_1e21_V_per_m2": 15.4, "asymmetry": 0.31, "isotope": "17O", "quadrupole_coupling_size_MHz": 9.53, "highest_NQR_line_MHz": 2.81}, "O5": {"Vzz_1e21_V_per_m2": -21.9, "asymmetry": 0.71, "isotope": "17O", "quadrupole_coupling_size_MHz": 13.6, "highest_NQR_line_MHz": 3.77}, "O6": {"Vzz_1e21_V_per_m2": -21.2, "asymmetry": 0.81, "isotope": "17O", "quadrupole_coupling_size_MHz": 13.1, "highest_NQR_line_MHz": 3.57}, "O7": {"Vzz_1e21_V_per_m2": 7.5, "asymmetry": 0.32, "isotope": "17O", "quadrupole_coupling_size_MHz": 4.65, "highest_NQR_line_MHz": 1.37}, "O8": {"Vzz_1e21_V_per_m2": -21.8, "asymmetry": 0.72, "isotope": "17O", "quadrupole_coupling_size_MHz": 13.5, "highest_NQR_line_MHz": 3.73}, "N1": {"Vzz_1e21_V_per_m2": -2.5, "asymmetry": 0.15, "isotope": "14N", "quadrupole_coupling_size_MHz": 1.24, "highest_NQR_line_MHz": 0.974}, "N2": {"Vzz_1e21_V_per_m2": -2.47, "asymmetry": 0.21, "isotope": "14N", "quadrupole_coupling_size_MHz": 1.22, "highest_NQR_line_MHz": 0.98}, "H1": {"Vzz_1e21_V_per_m2": 2.81, "asymmetry": 0.04, "isotope": "2H", "quadrupole_coupling_size_MHz": 0.194, "highest_NQR_line_MHz": 0.148}, "H2": {"Vzz_1e21_V_per_m2": 2.8, "asymmetry": 0.11, "isotope": "2H", "quadrupole_coupling_size_MHz": 0.194, "highest_NQR_line_MHz": 0.15}, "H3": {"Vzz_1e21_V_per_m2": 2.89, "asymmetry": 0.07, "isotope": "2H", "quadrupole_coupling_size_MHz": 0.199, "highest_NQR_line_MHz": 0.153}, "H4": {"Vzz_1e21_V_per_m2": 2.85, "asymmetry": 0.07, "isotope": "2H", "quadrupole_coupling_size_MHz": 0.197, "highest_NQR_line_MHz": 0.151}, "H5": {"Vzz_1e21_V_per_m2": 2.82, "asymmetry": 0.04, "isotope": "2H", "quadrupole_coupling_size_MHz": 0.195, "highest_NQR_line_MHz": 0.148}, "H6": {"Vzz_1e21_V_per_m2": 2.86, "asymmetry": 0.04, "isotope": "2H", "quadrupole_coupling_size_MHz": 0.197, "highest_NQR_line_MHz": 0.15}, "H7": {"Vzz_1e21_V_per_m2": 2.91, "asymmetry": 0.03, "isotope": "2H", "quadrupole_coupling_size_MHz": 0.201, "highest_NQR_line_MHz": 0.152}, "H8": {"Vzz_1e21_V_per_m2": 2.74, "asymmetry": 0.09, "isotope": "2H", "quadrupole_coupling_size_MHz": 0.19, "highest_NQR_line_MHz": 0.147}}}, "structure": {"cell": {"a": 6.927, "b": 9.753, "c": 11.095, "alpha": 103.9, "beta": 106.55, "gamma": 106.21}, "sites": [["Na", "2i", 0.2433, 0.0916, 0.1086], ["C", "2i", 0.0061, 0.4217, 0.8445], ["C", "2i", 0.0171, 0.4305, 0.2994], ["C", "2i", 0.06, 0.5621, 0.8291], ["C", "2i", 0.1235, 0.7091, 0.267], ["C", "2i", 0.1454, 0.5633, 0.411], ["C", "2i", 0.1991, 0.7037, 0.3955], ["C", "2i", 0.252, 0.1558, 0.6024], ["C", "2i", 0.2847, 0.1022, 0.7099], ["C", "2i", 0.3407, 0.3093, 0.6249], ["C", "2i", 0.4098, 0.2028, 0.8414], ["C", "2i", 0.4626, 0.4089, 0.7563], ["C", "2i", 0.4977, 0.3564, 0.8636], ["P", "2i", 0.192, 0.8675, 0.7911], ["O", "2i", 0.0232, 0.7024, 0.6768], ["O", "2i", 0.0845, 0.9282, 0.8774], ["O", "2i", 0.1434, 0.8483, 0.1282], ["O", "2i", 0.1908, 0.9499, 0.6785], ["O", "2i", 0.2917, 0.9707, 0.3422], ["O", "2i", 0.3278, 0.3457, 0.1001], ["O", "2i", 0.4067, 0.8601, 0.851], ["O", "2i", 0.4626, 0.3833, 0.312], ["N", "2i", 0.1894, 0.8518, 0.2452], ["N", "2i", 0.4379, 0.4308, 0.2177], ["H", "2i", 0.062, 0.4107, 0.9419], ["H", "2i", 0.1567, 0.6651, 0.9155], ["H", "2i", 0.1606, 0.0756, 0.5015], ["H", "2i", 0.2063, 0.5546, 0.509], ["H", "2i", 0.3013, 0.807, 0.4806], ["H", "2i", 0.3187, 0.3511, 0.542], ["H", "2i", 0.4059, 0.5639, 0.0358], ["H", "2i", 0.4415, 0.1622, 0.925]], "relaxed_in": "r²SCAN+rVV10", "starting_structure": "a measured one from the Crystallography Open Database"}, "ground_state": {"method": "r²SCAN+rVV10", "program": "dft", "energy_above_hull_meV_per_atom": 414, "magnetic_order": "none"}, "notes_on_the_results": {"notes": ["Where the asymmetry is near 1, Vzz's sign and axis say little."]}, "run_times": {"this_property": ["r²SCAN+rVV10 single point with electric field gradients (64 atoms, 72 k-points): 39 s on 16 vCPUs (AMD EPYC)."]}}